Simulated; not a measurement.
{"material": "amorphous Ge₃₇Se₆₃", "family": "selector and phase-change alloys", "design": {"base": "Ge", "second": "Se", "second_percent": 63, "third": null, "third_percent": 0, "fourth": null, "fourth_percent": 0}, "nominal_atomic_percent": {"Ge": 37.0, "Se": 63.0}, "method": "A learned potential (a NEP) cooled 6 melts of about 100 atoms (starting temperature 1200 K) at 0.7 K/ps, under 0.3 GPa, and another, PET-MAD, annealed them. r²SCAN+rVV10 then relaxed each glass's atoms and volume at 0 K. The melts were cooled under a load, which was chosen to bring six trial glasses near their measured densities. So fast a quench leaves more disorder than a real glass has, and the composition may really crystallise or unmix. VASP then calculated the cells in r²SCAN+rVV10 at one k-point, without spin. A cell counts as relaxed if no force is over 0.15 eV/Å. A learned potential proposes how the ions follow a strain or a field, and directions in which it slides are pinned. That can leave one cell's modulus a fifth too high. The moduli are Voigt's averages, an upper bound. Neighbours are counted within 0.4 Å of the sum of their covalent radii but not across four-membered rings, and their means are over the atoms. The mean bond length averages each kind of bond's median. The formation energy is from the elements' crystals and molecules, whose runs had their own cutoff and k-meshes, with no correction. The electrons' responses are plain r²SCAN's. The spectrum is of independent electrons on a finer mesh, with the empty bands raised by HSE06's shift. Tauc's line is fitted where α is 100,000 to 400,000 per cm. The index is at 1550 nm, from that spectrum alone. The index leaves out the defects' absorption, below the Tauc gap or under 0.25 eV in r²SCAN. A nearly gapless cell's index can be a fifth from the others'.", "check_against_measurements": {"summary": "Against measurements on chalcogenide films and glasses, this method's mean error, and its root-mean-square error in a change, were: density 3% low and 4% (32 cases, and 1 with no value); Young's modulus 14% low and 20% (32 cases); index 7% high and 11% (18 cases); dielectric constant κ 4% high and 24% (8 cases, and 2 with no value); Tauc gap 22% low and 29% (27 cases). Over amorphous materials of all sorts, they were 1% high and 2% for 50 bond lengths, and 1% high and 13% for 53 coordination numbers. Between like materials the Tauc gap did no better than predicting no change. There were too few cases to judge dielectric constant κ. No formation energy or thermal conductivity was compared.", "properties": {"density": {"bar": "met", "least_change_taken_as_resolved": "10%"}, "Young's modulus": {"bar": "missed, with an error in a change of 20%, against a bar of 13% and 44% for predicting no change", "least_change_taken_as_resolved": "22%"}, "refractive index": {"bar": "missed, with an error in a change of 11%, against a bar of 3.5% and 22% for predicting no change", "least_change_taken_as_resolved": "13%"}, "mean bond length": {"bar": "missed, with an error in a change of 2.7% among films, against a bar of 2% and 22% for predicting no change", "least_change_taken_as_resolved": "4%"}, "mean coordination number": {"bar": "missed, with an error in a change of 13% (15% among films), against a bar of 10% and 69% for predicting no change", "least_change_taken_as_resolved": "17%"}}, "failed": {"Tauc gap, between like materials": "an error in a change of 29%, against a bar of 9% and 24% for predicting no change"}}, "remarks": ["Tauc's line is fitted to the cells' mean r²SCAN spectrum of independent electrons, raised by that much, where α is 100,000 to 400,000 cm⁻¹."], "density_g_per_cm3": {"mean": 4.328, "standard_error": 0.035, "cells": 6}, "youngs_modulus_gpa": {"mean": 19.196, "standard_error": 0.637, "cells": 6}, "refractive_index": {"mean": 2.661, "standard_error": 0.036, "cells": 4}, "static_dielectric_constant": {"mean": 10.95, "standard_error": 0.314, "cells": 4}, "tauc_gap_ev": {"mean": 1.338, "standard_error": 0.064, "cells": 4}, "mean_coordination": {"mean": 2.71, "standard_error": 0.004, "cells": 6}, "mean_bond_length_angstrom": {"mean": 2.393, "standard_error": 0.001, "cells": 6}, "formation_energy_ev_per_atom": {"mean": -0.192, "standard_error": 0.002, "cells": 6}, "reuss_lower_bound_on_youngs_modulus_gpa": 16.296, "neighbours": {"Ge": {"Ge": {"number": 0.072, "median_distance_angstrom": 2.534}, "Se": {"number": 3.617, "median_distance_angstrom": 2.392}}, "Se": {"Ge": {"number": 2.124, "median_distance_angstrom": 2.392}}}, "spectrum": {"note": "Near and below the gap it includes the defect states that so fast a quench leaves.", "photon_energy_ev": [0.3, 0.8, 1.3, 1.8, 2.3, 2.8, 3.3, 3.8, 4.3], "epsilon_2": [0.0, 0.0, 0.062, 1.028, 2.626, 4.106, 5.152, 5.932, 6.988]}, "notes_on_the_results": {"remarks": ["HSE06's highest filled and lowest empty levels at Γ, which may be a defect's, lie 1.42, 1.37, 1.70, 1.24 eV apart in the cells. It puts the six levels on each side of the gap 0.50 eV further apart, on average, than r²SCAN does.", "The cells' own indices are 2.682, 2.697, 2.552, 2.712, and those cells' mean density is 4.329 g/cm³."]}, "run_times": ["melt and quench on a learned NEP in LAMMPS, and an anneal on PET-MAD-S 1.6, 6 runs (100 atoms): 695 to 2,226 s each on 4 vCPUs (AMD EPYC, Intel Xeon).", "r²SCAN+rVV10 relaxation in VASP, 6 runs (100 atoms): 314 to 1,450 s each on 16 vCPUs (AMD EPYC, Intel Xeon).", "r²SCAN response to a field in VASP, 4 runs (100 atoms): 1,008 to 1,135 s each on 16 vCPUs (Intel Xeon).", "r²SCAN+rVV10 force constants in VASP, 4 runs (100 atoms): 441 to 494 s each on 16 vCPUs (AMD EPYC, Intel Xeon).", "r²SCAN+rVV10 elastic constants in VASP, 6 runs (100 atoms): 695 to 1,020 s each on 16 vCPUs (AMD EPYC, Intel Xeon).", "HSE06 levels in VASP, 4 runs (100 atoms): 159 to 249 s each on 16 vCPUs (AMD EPYC, Intel Xeon).", "r²SCAN optical spectrum in VASP, 4 runs (100 atoms): 367 to 663 s each on 16 vCPUs (AMD EPYC, Intel Xeon)."]}